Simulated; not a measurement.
{"formula": "Ni6ZnSn", "space_group": "P-6m2", "property": "magnetic ground state among collinear orders", "method": {"name": "r²SCAN", "program": "dft", "known_error": "On metals of V to Ni other than oxides and halides in our tests, it told rightly whether a magnet has a net moment or is an antiferromagnet in 82 of 96, made strong magnets' net moments 14% too large on average, and gave moments to 13 of 22 that have no magnetic order. Its competing phases and elements may have used any of our builds. Put on one zero, their energies agreed within 0.13 meV per atom in nine of ten, but about one magnetic run in fifty ended in another state."}, "notes": ["The moments are spins alone, and a site's is that within a sphere whose radius is about 0.4 of its atom's shortest bond.", "A label such as Ni1 counts that element's sites, in the structure's order.", "The values with spin–orbit coupling rest on a further run, with no atom moved and the spins started along c. All the others leave it out.", "Plain r²SCAN's moments in the antiferromagnetic metals that we tested were about right where the measured ones are large, but 1 to 2 μB too high where those are about 2 μB or less. Plain r²SCAN also gives moments, small or large, to many metals that have no magnetic order."], "caution": "Some of these results are doubtful; see the notes after them.", "values": {"magnetic_order": "antiferromagnetic", "kind_of_order_is_decided_in_this_method": false, "net_moment_μB_per_formula_unit": 0.0, "site_moments_μB": {"Ni1": [0.42, -0.42, 0.38, -0.38], "Ni2": [0.4, -0.4, 0.33, -0.33]}, "with_spin_orbit": {"sizes_of_spin_moments_μB": {"Ni": 0.38}}, "without_it_on_the_same_k_points": {"sizes_of_spin_moments_μB": {"Ni": 0.39}}, "list_of_orders": [{"order": "the ground state's order (spins opposed in none of the Ni1–Ni2 pairs at 2.51 Å, none of the Ni2–Ni2 pairs at 2.54 Å and 2/3 at 2.61 Å)", "energy_meV_per_magnetic_atom": -2.9}, {"order": "parallel spins", "energy_meV_per_magnetic_atom": 0}, {"order": "spins opposed in half of the Ni1–Ni2 pairs at 2.51 Å, none of the Ni2–Ni2 pairs at 2.54 Å and none at 2.61 Å (0.2 μB on Ni)", "energy_meV_per_magnetic_atom": 12.2}]}, "structure": {"cell": {"a": 5.161, "c": 4.113}, "sites": [["Ni", "3j", 0.509, 0.491, 0], ["Ni", "3k", 0.8311, 0.1689, 0.5], ["Zn", "1a", 0, 0, 0], ["Sn", "1d", "1/3", "2/3", 0.5]], "relaxed_in": "r²SCAN", "starting_structure": "a calculated one from the Alexandria database"}, "ground_state": {"method": "r²SCAN", "program": "dft", "energy_above_hull_meV_per_atom": 33}, "notes_on_the_results": {"notes": ["By their coarse meshes of k-points, the list's energies can be several meV off.", "The magnetic order is undecided, since the lowest states are too close to rank with confidence. One of them has a net moment of 1.7 μB per formula unit, and the values are for another. Spins are parallel out to 2.55 Å, and opposed in 2/3 of the Ni2–Ni2 pairs at 2.61 Å and in 2/3 of the Ni1–Ni1 pairs at 2.72 Å. DFT often gives a metal weak moments that the real one lacks, so this one's may not be real.", "This is the lowest state found from 14 collinear starts. The list's distances and energies, per Ni, are from rougher runs with fewer k-points, on the structure relaxed from parallel spins. With the two compared states relaxed and with the full k-points, this state lies 3.2 meV per Ni below parallel spins. The list leaves out further states, from +13.4 up.", "In its magnetic order, a distortion strains the crystal by up to 0.3% and shifts atoms by up to 0.01 Å, which is averaged out in the structure that is given."]}}